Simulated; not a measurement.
{"formula": "LaSc4Zn5", "space_group": "P4/mmm", "property": "Bader charges", "method": {"name": "r²SCAN, with Bader's analysis of the density", "program": "our DFT code", "known_error": "In our tests on over 100 crystals, our DFT code's and VASP's mean charges of an element differed by 0.01 e in the median, and by about 0.3 e at most, in perchlorates, where our DFT code's match a calculation with all the electrons."}, "notes": ["Sites are numbered by element in the order of the structure's list, and are given only where an element's atoms differ by 0.05 e or more.", "A Bader charge is not an oxidation state: in a salt it's usually smaller, and in an alloy it also counts how the atoms share the space.", "Our own script averages the atoms' charges, and gives any maximum of the density on a bond between two like atoms of a non-metal or metalloid to those atoms.", "Electrons between the atoms, as in an electride, count as an atom's unless the density has a maximum there."], "structure": {"cell": {"a": 3.374, "c": 17.436}, "sites": [["La", "1a", 0, 0, 0], ["Sc", "2g", 0, 0, 0.2167], ["Sc", "2g", 0, 0, 0.4054], ["Zn", "1d", 0.5, 0.5, 0.5], ["Zn", "2h", 0.5, 0.5, 0.1277], ["Zn", "2h", 0.5, 0.5, 0.3103]], "relaxed_in": "r²SCAN", "starting_structure": "a calculated one from the Alexandria database"}, "values": {"mean_charges_e": {"La": 0.99, "Sc": 1.45, "Zn": -1.35}, "charges_of_unlike_sites_e": {"Zn1": -1.47, "Zn2": -1.25, "Zn3": -1.4}, "mean_basin_volumes_Å3": {"La": 24.6, "Sc": 12.4, "Zn": 24.8}}, "ground_state": {"method": "r²SCAN", "program": "our DFT code", "energy_above_hull_meV_per_atom": 19, "magnetic_order": "none"}, "run_times": {"this_property": ["Our DFT code, r²SCAN single point with Bader charges (10 atoms, 484 k-points): 31 s on 4 vCPUs (AMD EPYC)."]}}